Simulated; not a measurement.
{"film": "amorphous In–Zn oxide (In:Zn = 2:1)", "defect": "one added H", "method": "Plane-wave PAW DFT in VASP 6.6.1, with the potentials In_d, Ga_d_GW, Zn, O and H, at 450 eV, in a periodic amorphous cell of about 72 metal atoms, made self-consistent at the one k-point (¼, ¼, ¼). Each run begins with a rough one in PBEsol, which in a charged cell gives a BRMIX warning, as it starts from neutral atoms. Every run is a single point at a structure that r²SCAN relaxed in our DFT code, in a cell that a learned potential had quenched. A defect's structure is a minimum from a search about one site. It needn't be the lowest there, nor its charge the stable one. The cell has one defect for about 100 O, and a uniform background cancels any charge. Its O are matched to the perfect film's by the least movement, which also names any vacant site, and a distance from the defect is from the nearest of that site and its H. r²SCAN and LAK are meta-GGAs, and HSE06 is a screened hybrid. A quadrupole coupling, as NMR sees it, is C_Q = eQV_zz/h, where V_zz is the largest principal value in size of the electric field gradient at the nucleus, with the atoms at rest and no spin. η is that tensor's asymmetry, from 0 to 1, and near 1 the sign of C_Q means little. Q is 2.85783 for ²H, −25.58 for ¹⁷O, 772 for ¹¹⁵In, 107 for ⁷¹Ga and 122 for ⁶⁷Zn, in mb (Pyykkö, Mol. Phys. 116, 1328, 2018), the last good to 8%. The cores are frozen, so their polarisation is left out. The atoms described are any H, any hydroxyl's O, the nearest metal to any H on metal and, where electrons are trapped, the nearby metal or pair of metals whose spheres gain most s electrons in r²SCAN. Beside an H, those must also match the metals that hold the electrons in our DFT code. If that leaves no O or no metal, the most changed one is added, which is that within 4 Å whose 1s level the defect moves most, up or down. In, Ga and Zn count as bonded to O within 2.65, 2.35 and 2.5 Å, and to H within 2.45, 2.2 and 2.25, and H to O within 1.3.", "film's_making": "The film is modelled by 8 cubic, periodic and stoichiometric cells of 168 atoms, with no surface and no hydrogen of their own. A learned potential cooled each from a melt, at 30 K/ps from 1,900 to 700 K, at no pressure. Most compositions were cooled more slowly, but those like this one then tend to crystallise. r²SCAN relaxed the cells to zero pressure, though a cube keeps a shear stress of about 1 GPa, and aged them: it put a vacancy (neutral, and +2) or a proton at each O, or a hydride beside each metal atom, relaxed, undid that and relaxed again, and kept any form that was over 0.04 eV lower with no O–O or metal–metal bond. A wider search can still find lower ones. A sputtered or ALD film isn't made so, and its structure may differ.", "known_errors": "Against PySCF's r²SCAN with all electrons in 11 small molecules, the gradients at In, Ga and Zn were on average 10 to 12% too small with the usual potentials, and 2 to 4% with semicore ones, which free the next s and p shells. With either they were about 4% too small at O, and 3% too large at H. In four cells of amorphous InGaZnO₄, semicore potentials raised In's by 10%, Ga's by 9% and Zn's by 4%. No value here is corrected for that. In five defects' cells with the usual potentials, a cutoff of 600 eV or four k-points moved an element's in r²SCAN by under 1% on average. No larger cell was tried, and no second code has repeated a film.", "lab_check": "Against seven measured couplings of Zn, Ga and O in crystalline oxides and hydroxides, r²SCAN's median miss was 20%, which misses our bar of 15%, LAK's 20% and HSE06's 18%. r²SCAN's were 20 to 26% too small at three Ga, 43% at the one Zn, and up to 17% too large at three O. With semicore potentials, which we tried afterwards, its median miss was 18%. We found none at In or H, or in a film.", "series": "Quadrupole couplings: added H atoms in amorphous In–Zn oxide (In:Zn = 2:1)", "cell": {"name": "cell 1, site 127", "atoms_with_no_defect": "In48 Zn24 O96", "side_Å": 13.05, "film's_density_g/cm³": 6.48}, "charge": "+1", "hydrogen_is": "a hydroxyl", "atoms_within_4_Å_of_the_defect_or_described_below,_by_their_numbers_in_this_cell,_xyz_in_Å": "H 168: 0.00 0.00 0.00; O 143: 0.25 -0.56 0.76; O 166: -0.68 1.75 -0.88; O 84: 2.10 0.52 -1.05; In 44: -1.42 -0.16 2.15; In 47: 2.39 -0.32 0.97; Zn 68: -0.33 -2.60 0.43; O 83: 0.01 -2.22 -1.61; Zn 49: 1.30 -0.88 -2.27; O 120: -2.81 0.36 0.56; Zn 55: -2.02 2.16 0.40; In 45: 1.17 2.63 -0.98; O 158: -1.02 1.92 2.20; O 127: -1.49 -2.28 2.08; O 157: 0.37 0.36 -3.42; O 88: 2.32 1.90 1.89; Zn 62: -3.37 -0.44 -1.02; In 0: -1.17 1.78 -2.89; Zn 69: 0.68 2.91 2.32; O 128: 2.21 -0.78 3.08; Zn 71: -1.77 -2.78 -2.08; O 130: -2.79 0.54 -2.74", "about_this_form": ["The film doesn't go back once this defect is undone, so its changes include a lasting rearrangement."], "nuclei": [{"nucleus": "²H of atom 168", "is": "a hydroxyl's H", "neighbours_(and_how_many_O_each_metal_has)": "nearest O at 0.980 and 2.07 Å; its O has Zn at 2.14 Å (5 O), In at 2.17 Å (6 O), In at 2.22 Å (6 O)", "C_Q_MHz": {"r²SCAN": 0.251, "LAK": 0.25, "HSE06": 0.252}, "η": {"r²SCAN": 0.05, "LAK": 0.05, "HSE06": 0.05}}, {"nucleus": "¹⁷O of atom 143", "is": "a hydroxyl's O", "neighbours_(and_how_many_O_each_metal_has)": "Zn at 2.14 Å (5 O), In at 2.17 Å (6 O), In at 2.22 Å (6 O); H at 0.980 Å", "from_the_defect_Å": 0.98, "in_the_perfect_film": "Zn at 2.05 Å (5 O), In at 2.09 Å (6 O), Zn at 2.10 Å (5 O), In at 2.13 Å (6 O)", "moved_from_there_Å": 0.16, "in_the_perfect_film_in_r²SCAN": {"C_Q_MHz": 2.72, "η": 0.9}, "C_Q_MHz": {"r²SCAN": -5.33, "LAK": -5.67, "HSE06": -5.32}, "η": {"r²SCAN": 0.61, "LAK": 0.53, "HSE06": 0.67}}, {"nucleus": "⁶⁷Zn of atom 68", "is": "the most changed metal within 4 Å", "neighbours": "O at 1.98, 2.04, 2.06, 2.10 and 2.14 Å; nearest metal Zn at 2.85 Å", "from_the_defect_Å": 2.65, "in_the_perfect_film": "O at 1.92, 2.05, 2.08, 2.10 and 2.11 Å; nearest metal Zn at 2.97 Å", "moved_from_there_Å": 0.12, "in_the_perfect_film_in_r²SCAN": {"C_Q_MHz": -5.5, "η": 0.4}, "C_Q_MHz": {"r²SCAN": -11.7, "LAK": -12.0, "HSE06": -12.0}, "η": {"r²SCAN": 0.26, "LAK": 0.26, "HSE06": 0.24}}], "other_atoms_within_4_Å": {"columns": "the atom (and its neighbours), its distance from the defect in Å, C_Q in MHz in the perfect film in r²SCAN, the same here in r²SCAN, LAK and HSE06, and η here in r²SCAN", "rows": ["O 166 (In2Zn, was In2Zn2) 2.07 -1.49 3.08 2.74 3.32 0.80", "O 84 (In3Zn) 2.41 2.87 -1.88 -1.85 -1.90 0.27", "In 44 (6 O) 2.59 234 -155 -155 -164 0.93", "In 47 (6 O) 2.60 262 235 232 245 0.24", "O 83 (Zn4) 2.74 2.88 -2.73 -2.58 -2.79 0.36", "Zn 49 (4 O, was 5 O) 2.76 25.9 -9.3 -9.4 -9.6 0.84", "O 120 (InZn2, was InZn3) 2.89 2.53 4.02 3.79 4.18 0.54", "Zn 55 (4 O) 2.98 19.2 23.2 23.6 24.0 0.61", "In 45 (5 O) 3.04 -244 -397 -393 -420 0.52", "O 158 (In2Zn2) 3.09 2.55 2.66 2.49 2.82 0.54", "O 127 (In3Zn) 3.42 1.50 -1.07 -0.96 -1.19 0.52", "O 157 (In2Zn2) 3.46 -2.70 1.84 1.79 1.96 0.93", "O 88 (In2Zn2) 3.54 1.44 -1.06 -0.98 -1.11 0.68", "Zn 62 (4 O) 3.55 -26.5 -28.5 -28.6 -30.5 0.37", "In 0 (5 O, was 6 O) 3.59 212 -234 -232 -245 0.43", "Zn 69 (4 O) 3.78 -14.3 -15.0 -15.2 -15.7 0.90", "O 128 (In3Zn) 3.87 3.01 -3.09 -2.88 -3.31 0.92", "Zn 71 (4 O) 3.90 -21.4 -21.3 -21.8 -22.4 0.10", "O 130 (In3Zn) 3.95 0.92 1.11 0.98 1.23 0.92"]}, "run_times": ["r²SCAN ground state, with core levels and field gradients, in VASP, 2 runs (168 to 169 atoms): 677 to 690 s each on 16 vCPUs (AMD EPYC).", "LAK ground state, with core levels and field gradients, in VASP (169 atoms): 740 s on 16 vCPUs (Intel Xeon).", "HSE06 ground state, with core levels and field gradients, in VASP (169 atoms): 3,476 s on 16 vCPUs (AMD EPYC)."]}